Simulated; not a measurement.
{"formula": "Mg2B2O5", "space_group": "P-1", "property": "phonon spectrum", "method": {"name": "harmonic phonons by finite displacements in r²SCAN", "program": "The DFT code for the forces and phonopy 4.13 for the interpolation, with our own scripts for the force constants and sums", "known_error": "In our tests of r²SCAN on insulators without moments, the highest optical frequency at Γ, without any longitudinal shift, was typically 1.3% from the measured one (91 crystals) and the entropy at 298 K 1.2% (62), with nine in ten within about 6 and 4%, but one soft polar mode was 30% too low."}, "notes": ["The force constants are from frozen waves at 12 distinct wavevectors, on a superlattice that is at least 12 Å across.", "The LO–TO splitting is from Born charges and ε∞ found by perturbation theory with r²SCAN.", "The optical frequencies at Γ are without the shift of the longitudinal modes.", "The sums over the modes are given whether or not the crystal survives to each temperature, and leave out anharmonicity and thermal expansion.", "An instability between the calculated wavevectors could be missed, as could a weak one to a uniform strain.", "The Debye temperature is that of a Debye spectrum with the same mean frequency, and can lie far from the usual one, which rests on the sound waves.", "The dispersion's lines are in the reciprocal axes of the conventional cell, and run from Γ up to the wave that doubles the primitive cell. A point with * is interpolated, which is least sure for the lowest branches, and can make a real mode imaginary. At ζ = 0 the longitudinal modes have their shift for that direction.", "Wavevectors q are in the reciprocal axes of the conventional cell.", "The remaining notes are on the crystal's structure and ground state.", "The gap in r²SCAN is typically 20 to 30% too narrow, by our tests."], "structure": {"cell": {"a": 3.111, "b": 6.162, "c": 9.202, "alpha": 104.43, "beta": 90.26, "gamma": 92.08}, "sites": [["Mg", "2i", 0.2313, 0.2098, 0.3543], ["Mg", "2i", 0.2657, 0.6271, 0.8973], ["B", "2i", 0.1644, 0.1205, 0.8308], ["B", "2i", 0.1995, 0.6817, 0.3569], ["O", "2i", 0.0632, 0.8618, 0.3001], ["O", "2i", 0.2357, 0.3042, 0.9466], ["O", "2i", 0.2416, 0.4775, 0.2583], ["O", "2i", 0.2708, 0.7249, 0.5053], ["O", "2i", 0.2771, 0.9069, 0.8197]], "relaxed_in": "r²SCAN", "starting_structure": "a measured one from the Crystallography Open Database"}, "values": {"has_imaginary_modes": false, "highest_frequency_cm-1": 1579, "optical_frequencies_at_gamma_cm-1": [125, 144, 156, 163, 188, 198, 209, 229, 238, 270, 274, 283, 288, 294, 311, 337, 337, 346, 352, 355, 369, 372, 374, 400, 412, 424, 430, 483, 489, 542, 554, 606, 634, 672, 695, 705, 705, 712, 712, 835, 846, 1026, 1027, 1144, 1181, 1278, 1289, 1417, 1418, 1477, 1496], "highest_longitudinal_frequency_at_gamma_cm-1": 1571, "frequencies_at_zone_boundary_cm-1": {"q = (0, 0, 1/2)": [61, 84, 98, 110, 151, 169, 175, 177, 191, 207, 220, 232, 256, 266, 266, 281, 287, 297, 317, 332, 351, 353, 375, 376, 403, 404, 412, 419, 433, 468, 474, 510, 536, 561, 625, 625, 689, 691, 705, 705, 712, 712, 838, 843, 1026, 1031, 1182, 1184, 1285, 1289, 1436, 1443, 1484, 1560], "q = (0, 1/2, 0)": [87, 97, 143, 152, 161, 171, 179, 179, 202, 216, 234, 251, 268, 271, 286, 295, 301, 311, 315, 330, 335, 340, 349, 365, 374, 384, 412, 421, 427, 440, 498, 506, 548, 548, 627, 632, 678, 684, 705, 705, 711, 713, 840, 840, 1037, 1041, 1200, 1200, 1274, 1288, 1384, 1438, 1508, 1558], "q = (0, 1/2, 1/2)": [95, 105, 122, 130, 146, 154, 180, 189, 209, 212, 240, 260, 265, 276, 279, 286, 313, 313, 329, 332, 340, 344, 357, 358, 368, 395, 412, 414, 431, 434, 496, 500, 527, 567, 619, 631, 675, 688, 703, 706, 711, 716, 835, 854, 1038, 1040, 1167, 1227, 1288, 1291, 1410, 1437, 1442, 1579], "q = (1/2, 1/2, 1/2)": [171, 178, 198, 204, 211, 220, 239, 247, 252, 258, 269, 269, 284, 286, 289, 297, 313, 330, 338, 350, 363, 372, 378, 388, 396, 408, 430, 432, 449, 457, 478, 498, 541, 551, 621, 622, 684, 690, 730, 737, 777, 778, 833, 841, 1027, 1034, 1144, 1162, 1239, 1250, 1376, 1388, 1409, 1415], "q = (1/2, 1/2, 0)": [174, 181, 201, 203, 220, 224, 238, 245, 250, 258, 266, 271, 277, 286, 290, 300, 310, 316, 347, 360, 364, 380, 381, 384, 409, 423, 423, 427, 429, 440, 489, 494, 545, 545, 620, 626, 687, 688, 732, 735, 777, 777, 835, 839, 1027, 1034, 1151, 1153, 1243, 1246, 1391, 1396, 1401, 1402], "q = (1/2, 0, 0)": [175, 179, 179, 202, 202, 205, 225, 237, 239, 245, 252, 263, 277, 304, 313, 314, 328, 335, 352, 357, 372, 375, 379, 395, 405, 410, 422, 422, 432, 433, 493, 497, 537, 546, 616, 623, 686, 694, 731, 738, 779, 780, 831, 839, 1030, 1037, 1141, 1162, 1239, 1248, 1376, 1387, 1410, 1411], "q = (1/2, 0, 1/2)": [180, 187, 191, 195, 201, 210, 227, 234, 240, 245, 252, 261, 281, 287, 311, 315, 333, 334, 338, 357, 369, 383, 391, 394, 401, 410, 416, 426, 431, 441, 492, 492, 538, 541, 620, 622, 686, 694, 730, 738, 779, 780, 835, 835, 1030, 1037, 1150, 1151, 1243, 1244, 1391, 1394, 1401, 1401]}, "dispersion_cm-1": {"(ζ, 0, 0)": {"ζ = 0": [0, 0, 0, 125, 148, 156, 163, 188, 209, 213, 232, 238, 270, 275, 283, 291, 294, 311, 337, 343, 346, 355, 359, 369, 373, 385, 412, 423, 424, 447, 483, 492, 543, 554, 616, 634, 693, 695, 705, 710, 712, 768, 837, 846, 1027, 1030, 1181, 1185, 1278, 1289, 1417, 1418, 1477, 1497], "ζ = 1/4": [106, 120, 167, 174, 184, 199, 210, 222, 237, 241, 253, 258, 269, 288, 298, 305, 320, 323, 331, 338, 346, 354, 358, 367, 390, 393, 410, 423, 444, 451, 482, 497, 536, 546, 617, 628, 692, 700, 717, 730, 753, 773, 832, 841, 1028, 1033, 1155, 1173, 1257, 1270, 1394, 1402, 1438, 1448], "ζ = 1/2": [175, 179, 179, 202, 202, 205, 225, 237, 239, 245, 252, 263, 277, 304, 313, 314, 328, 335, 352, 357, 372, 375, 379, 395, 405, 410, 422, 422, 432, 433, 493, 497, 537, 546, 616, 623, 686, 694, 731, 738, 779, 780, 831, 839, 1030, 1037, 1141, 1162, 1239, 1248, 1376, 1387, 1410, 1411]}, "(0, ζ, 0)": {"ζ = 0": [0, 0, 0, 125, 145, 156, 163, 188, 198, 209, 232, 238, 270, 276, 287, 289, 294, 311, 337, 337, 346, 355, 358, 369, 374, 386, 412, 416, 424, 480, 483, 525, 542, 554, 608, 634, 678, 695, 705, 705, 712, 716, 835, 846, 1027, 1030, 1167, 1181, 1289, 1299, 1417, 1477, 1493, 1541], "ζ = 1/4*": [48, 81, 121, 137, 146, 157, 176, 184, 199, 206, 230, 242, 270, 275, 276, 293, 302, 316, 323, 328, 343, 346, 361, 363, 372, 391, 405, 416, 428, 475, 493, 510, 535, 556, 616, 635, 678, 690, 705, 706, 711, 715, 836, 844, 1033, 1036, 1178, 1195, 1285, 1290, 1402, 1451, 1505, 1551], "ζ = 1/2": [87, 97, 143, 152, 161, 171, 179, 179, 202, 216, 234, 251, 268, 271, 286, 295, 301, 311, 315, 330, 335, 340, 349, 365, 374, 384, 412, 421, 427, 440, 498, 506, 548, 548, 627, 632, 678, 684, 705, 705, 711, 713, 840, 840, 1037, 1041, 1200, 1200, 1274, 1288, 1384, 1438, 1508, 1558]}, "(0, 0, ζ)": {"ζ = 0": [0, 0, 0, 125, 144, 156, 163, 188, 198, 209, 230, 238, 270, 274, 283, 288, 294, 311, 337, 339, 346, 355, 356, 369, 372, 397, 412, 424, 426, 462, 483, 512, 545, 554, 618, 634, 686, 695, 705, 705, 712, 712, 835, 846, 1027, 1030, 1181, 1186, 1285, 1289, 1417, 1468, 1477, 1559], "ζ = 1/4*": [35, 52, 91, 108, 149, 150, 163, 184, 201, 208, 235, 242, 260, 269, 279, 284, 287, 296, 320, 336, 352, 352, 367, 372, 395, 400, 409, 423, 429, 466, 478, 511, 540, 558, 620, 631, 687, 693, 705, 705, 712, 712, 836, 845, 1027, 1030, 1181, 1185, 1285, 1289, 1424, 1458, 1482, 1560], "ζ = 1/2": [61, 84, 98, 110, 151, 169, 175, 177, 191, 207, 220, 232, 256, 266, 266, 281, 287, 297, 317, 332, 351, 353, 375, 376, 403, 404, 412, 419, 433, 468, 474, 510, 536, 561, 625, 625, 689, 691, 705, 705, 712, 712, 838, 843, 1026, 1031, 1182, 1184, 1285, 1289, 1436, 1443, 1484, 1560]}}, "density_of_states": {"bin_width_cm-1": 100, "percent_of_modes": [1, 10, 18, 19, 11, 5, 7, 8, 4, 0, 4, 3, 4, 2, 5, 1]}, "mean_frequency_cm-1": 570, "mean_frequency_by_element_cm-1": {"Mg": 327, "B": 911, "O": 530}, "debye_temperature_of_the_mean_frequency_K": 1093, "widest_gap_cm-1": 171, "branch_groups": [{"branches": 34, "range_cm-1": [0, 567], "kinetic_energy_percent": {"O": 58, "Mg": 35}}, {"branches": 2, "range_cm-1": [606, 641], "kinetic_energy_percent": {"O": 78, "B": 19}}, {"branches": 6, "range_cm-1": [672, 785], "kinetic_energy_percent": {"B": 52, "O": 46}}, {"branches": 2, "range_cm-1": [831, 854], "kinetic_energy_percent": {"O": 80, "B": 19}}, {"branches": 2, "range_cm-1": [1025, 1041], "kinetic_energy_percent": {"O": 95}}, {"branches": 4, "range_cm-1": [1140, 1315], "kinetic_energy_percent": {"B": 62, "O": 38}}, {"branches": 4, "range_cm-1": [1376, 1579], "kinetic_energy_percent": {"B": 73, "O": 27}}], "zero_point_energy_meV_per_atom": 105.9, "vibrational_free_energy_meV_per_atom": {"50 K": 106, "100 K": 105, "200 K": 101, "298 K": 91, "600 K": 31, "1000 K": -98}, "vibrational_entropy_J_per_K_mol_atoms": {"50 K": 0.3, "100 K": 1.9, "200 K": 7.2, "298 K": 12.4, "600 K": 25.1, "1000 K": 36.4}, "isochoric_heat_capacity_J_per_K_mol_atoms": {"50 K": 0.9, "100 K": 4.5, "200 K": 11.0, "298 K": 15.0, "600 K": 20.8, "1000 K": 23.1}, "isochoric_specific_heat_at_298_K_J_per_g_K": 0.901, "mean_on_site_force_constant_N_per_m": {"Mg": 174, "B": 643, "O": 374}, "rms_displacement_along_one_axis_at_298_K_Å": {"Mg": 0.073, "B": 0.069, "O": 0.078}, "rms_displacement_along_one_axis_at_0_K_Å": {"Mg": 0.05, "B": 0.051, "O": 0.055}, "rms_displacement_by_axis_at_298_K_Å": {"Mg": {"a": 0.075, "b": 0.072, "c": 0.071}, "B": {"a": 0.076, "b": 0.065, "c": 0.067}, "O": {"a": 0.089, "b": 0.073, "c": 0.073}}}, "ground_state": {"method": "r²SCAN", "program": "dft", "energy_above_hull_meV_per_atom": 0, "magnetic_order": "none"}, "notes_on_the_results": {"notes": ["The zone's boundary is listed only where a wave doubles the cell. The softest mode there has 57% of its kinetic energy on O, 32% on Mg and 11% on B."]}, "run_times": {"this_property": ["r²SCAN single point, 55 runs (18 atoms, 64 k-points): 12 to 24 s each on 4 vCPUs (AMD EPYC), summing to 17 min.", "r²SCAN single point, 297 runs: from 9 s (36 atoms, 32 k-points) to 31 s (72 atoms, 16 k-points) on 16 vCPUs (AMD EPYC), summing to 85 min.", "r²SCAN DFPT permittivity and Born charges with their ground state (18 atoms, 60 k-points, further k-points of its own for the field's response): 15 s on 16 vCPUs (AMD EPYC).", "phonopy, phonon spectrum and thermal properties from given force constants (18 atoms): 12 s on 4 vCPUs (AMD EPYC).", "phonopy, phonon density of states from given force constants (18 atoms): 6 s on 4 vCPUs (AMD EPYC).", "phonopy, phonon dispersion from given force constants (18 atoms): 2 s on 4 vCPUs (AMD EPYC).", "Together these used 24 vCPU-hours."]}}